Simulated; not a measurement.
{"formula": "YbSb2S4", "space_group": "Pnma", "property": "electric field gradients and quadrupole couplings", "method": {"name": "r²SCAN", "program": "dft", "known_error": "In our tests on 74 crystals, none a known magnet or with a U, 83 quadrupole couplings lay typically 10% from the measured ones, but small ones can be far off, and in four salts with nearly degenerate d orbitals Fe's Mössbauer splittings were mostly 1.6 to 3 times too large."}, "notes": ["The gradients are for atoms at rest. Vzz is the tensor's principal value of largest size. A coupling is the size of eQVzz/h, for the isotope's tabulated quadrupole moment Q (Stone, IAEA, INDC(NDS)-0833, 2021). A site's number counts its element's sites in the structure's order.", "Spin–orbit coupling is left out, which can move the gradients at and beside Yb and Sb. In our tests it moved some heavy elements' by next to nothing, and Bi's in Bi₂Se₃ by over half.", "The gradients are those of the magnetic state, whose order, uneven filling of the orbitals or slight distortion can give a site a gradient or an asymmetry that the structure's symmetry forbids. Where it makes a site's atoms differ, the largest is given. An NQR line leaves out the hyperfine field of that order, which would split it.", "The remaining notes are on the crystal's structure and ground state.", "r²SCAN binds trivalent Yb too weakly, by about 0.6 eV for each Yb atom beyond its usual error, and divalent YbCl₂ by 0.4, in our tests against measurement. It also puts Yb's filled 4f levels too high, which narrows the gap of a compound of divalent Yb or closes it."], "caution": "Some of these results are doubtful; see the notes after them.", "values": {"sites": {"Yb": {"Vzz_1e21_V_per_m2": null}, "Sb1": {"Vzz_1e21_V_per_m2": -14.5, "asymmetry": 0.62, "Vzz_axis": "at 28° to its shortest bond (to S)", "isotope": "121Sb", "quadrupole_coupling_size_MHz": 190, "highest_NQR_line_MHz": 53.6}, "Sb2": {"Vzz_1e21_V_per_m2": -20.7, "asymmetry": 0.04, "Vzz_axis": "at 47° to its shortest bond (to S)", "isotope": "121Sb", "quadrupole_coupling_size_MHz": 272, "highest_NQR_line_MHz": 81.5}, "S1": {"Vzz_1e21_V_per_m2": 9.43, "asymmetry": 0.03, "isotope": "33S", "quadrupole_coupling_size_MHz": 15.8, "highest_NQR_line_MHz": 7.92}, "S2": {"Vzz_1e21_V_per_m2": 12.4, "asymmetry": 0.13, "isotope": "33S", "quadrupole_coupling_size_MHz": 20.9, "highest_NQR_line_MHz": 10.5}, "S3": {"Vzz_1e21_V_per_m2": 8.48, "asymmetry": 0.15, "isotope": "33S", "quadrupole_coupling_size_MHz": 14.2, "highest_NQR_line_MHz": 7.14}, "S4": {"Vzz_1e21_V_per_m2": -13.8, "asymmetry": 0.31, "isotope": "33S", "quadrupole_coupling_size_MHz": 23.1, "highest_NQR_line_MHz": 11.7}}}, "structure": {"cell": {"a": 12.37, "b": 3.718, "c": 14.744}, "sites": [["Yb", "4c", 0.224, 0.25, 0.1492], ["Sb", "4c", 0.3588, 0.25, 0.4447], ["Sb", "4c", 0.4498, 0.25, 0.8748], ["S", "4c", 0.1838, 0.25, 0.5267], ["S", "4c", 0.2785, 0.25, 0.7909], ["S", "4c", 0.4366, 0.25, 0.5959], ["S", "4c", 0.4564, 0.25, 0.2116]], "relaxed_in": "r²SCAN", "starting_structure": "a calculated one from the Materials Project"}, "ground_state": {"method": "r²SCAN", "program": "dft", "energy_above_hull_meV_per_atom": 64, "magnetic_order": "antiferromagnetic", "kind_of_order_is_decided_in_this_method": false}, "notes_on_the_results": {"notes": ["In 10²¹ V/m², Vzz comes out as −7.51 (asymmetry 0.64) at Yb. That isn't given as a value, since the f shell may be partly filled, and this calculation can't be relied on for which of its orbitals are filled.", "By Löwdin's projections, Sb1's p orbital along the axis of Vzz holds 0.85 electrons, and the two across it 0.81 each on average; Sb2's p orbital along the axis of Vzz holds 0.93 electrons, and the two across it 0.73 each on average. These counts move charge from anions to cations, so they compare only between sites with like neighbours, and to about 0.03 electron. In our tests such counts followed large changes of a gradient, but not always those of about 10%.", "At S1, S2, S3 and S4, a coarser mesh of k-points may change the gradient by up to a quarter, or by 0.04 × 10²¹ V/m² where it is small.", "The remaining notes are on the crystal's structure and ground state.", "The crystal's relaxation moved far from the starting structure.", "The magnetic order is undecided, since the lowest states are too close to rank with confidence. Only some starts reach its moments, and DFT often gives such a metal moments that the real one lacks, so this one's may not be real.", "With an open 4f shell on Yb, the crystal may really have a gap: in our tests r²SCAN left none in NaYbS₂, to which HSE06 gave 2.2 eV."]}, "run_times": {"this_property": ["r²SCAN single point with electric field gradients, 2 runs (28 atoms, spin-polarised): 5.8 min (108 k-points) and 7.9 min (168 k-points) on 16 vCPUs (AMD EPYC).", "r²SCAN single point (28 atoms, 162 k-points, spin-polarised): 5.5 min on 16 vCPUs (AMD EPYC).", "Together these used 5.1 vCPU-hours."]}}